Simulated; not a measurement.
{"formula": "PuO2(SO4)", "space_group": "P2_1/c", "property": "band gap", "method": {"name": "HSE06, without phonons or spin–orbit coupling", "program": "dft", "known_error": "We have no test on such magnets, and in our tests on four magnetic dioxides of actinides HSE06 missed the measured gap by 0.3 eV on average."}, "notes": ["Spin–orbit coupling, which is left out, splits a partly filled f shell, and may change this gap markedly.", "The remaining notes are on the crystal's structure and ground state.", "A partly filled 5f shell has several states in r²SCAN, and a calculation can end in one that is up to 0.1 eV per atom above the lowest, with another gap and another ranking of the magnetic orders.", "r²SCAN puts the filled 5f levels of plutonium too high and the empty ones too low, so the real gap may be much wider than r²SCAN's, as it was by 1.5 to 2 eV in our tests of three dioxides.", "r²SCAN can choose the wrong magnetic order, or give one to a crystal that really has none."], "caution": "The crystal's structure or ground state is in some doubt; see the notes after the results.", "values": {"band_gap_eV": 3.18, "gap_type": "direct", "valence_top_at": "Γ", "conduction_bottom_at": "Γ", "least_direct_gap_eV": 3.18, "band_gap_with_spin_orbit_eV": null}, "structure": {"cell": {"a": 6.71, "b": 7.005, "c": 11.586, "beta": 106.24}, "sites": [["Pu", "4e", 0.1854, 0.2104, 0.3293], ["S", "4e", 0.2753, 0.5508, 0.108], ["O", "4e", 0.0678, 0.4724, 0.7313], ["O", "4e", 0.1257, 0.7028, 0.1132], ["O", "4e", 0.3031, 0.1129, 0.9282], ["O", "4e", 0.22, 0.1286, 0.6588], ["O", "4e", 0.2679, -0.0195, 0.4807], ["O", "4e", 0.4858, 0.6089, 0.1767]], "relaxed_in": "r²SCAN", "starting_structure": "a guess, made by putting other elements into another crystal's structure, and relaxing or resizing it with learned potentials"}, "ground_state": {"method": "r²SCAN", "program": "dft", "energy_above_hull_meV_per_atom": 0, "band_gap_eV": 1.67, "band_gap_with_spin_orbit_eV": 1.61, "magnetic_order": "ferromagnetic", "kind_of_order_is_decided_in_this_method": false}, "notes_on_the_results": {"notes": ["Both edges belong to the majority spin.", "HSE06 with spin–orbit coupling isn't set up here for magnets. The change that the coupling makes in r²SCAN would leave a gap of 3.12 eV, but what it does to this partly filled shell there needn't hold in HSE06.", "The remaining notes are on the crystal's structure and ground state.", "The crystal's relaxation moved far from the starting structure.", "The ground state's moments on plutonium are the spins alone, without the orbital moments that spin–orbit coupling brings. The real moments on plutonium, and their order, may be quite different, or they may vanish.", "The magnetic order is undecided, since the lowest states are too close to rank with confidence.", "The gap depends on the order: in r²SCAN and on the same k-points, another state, with opposed spins and no net moment, has a gap that is 0.07 eV wider."]}, "run_times": {"this_property": ["HSE06 single point with band energies, 2 runs (32 atoms, 12 k-points, bands at 8 k-points, spin-polarised): 15 to 24 min each on 16 vCPUs (Intel Xeon).", "PBEsol+U single point, 2 runs (32 atoms, 6 k-points, spin-polarised): 13 to 37 s each on 4 vCPUs (AMD EPYC).", "PBEsol+U search for the lowest filling of the orbitals (32 atoms, 6 k-points, spin-polarised, light settings): 92 s on 4 vCPUs (AMD EPYC).", "Together these used 11 vCPU-hours."]}}